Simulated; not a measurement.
{"material": "amorphous SiO₂/largely crystalline HfO₂ with an oxide layer of 75% Zr and 25% Lu", "family": "dipole layers between amorphous silica and largely crystalline hafnia", "design": {"dopant": "Zr", "codopant": "Lu", "share": 25}, "added_cations_1e14_per_cm2": {"Lu": 1.81, "Zr": 5.44}, "method": "Learned potentials made this structure. NEP89 quenched the two films, and PET-MAD relaxed them, and then, with every mass set to 25 u, melted the middle of the stack at 5000 K, held it at 3200 K for 4.5 ps, cooled it to 1400 K in 9 ps and then to 100 K, and relaxed it. r²SCAN at 500 eV (PAW, Γ point, dipole correction) then relaxed it for up to 12 steps, towards 0.12 eV/Å. Atoms tagged 0 stayed where the potentials put them, and those tagged 2 moved as one body. The undoped stacks' and crystalline oxides' values were calculated beforehand in the DFT code, with the same PAW files. A threshold shift is the vacuum step of a blank, which is the same stack with a layer of HfO₂, less this stack's.", "check_against_measurements": "This method missed its check: for six elements, differences between mean shifts were 0.32 V off, where 0.25 was allowed and predicting no change gives 0.44. That supports a large change's direction, and not its size. The other quantities are unchecked. No measured shift was compared for Lu. No measured shift was compared for Zr.", "limits": "There is no silicon channel, gate metal or fixed charge, and the layer was put at the interface by hand. The potentials have no explicit long-range electrostatics. PET-MAD's energies favour large dipoles more than r²SCAN's do, so it probably exaggerates differences between layers. The slab's free faces can set its gap. The melt's height is fixed by an assumed volume for each oxide, which the added thickness mostly repeats.", "note": "This is one small glass. Its step scatters from glass to glass by 0.6 to 1.2 V, depending on the layer, so only the mean of many is a prediction. A state's shares are as the DFT code divides it among the atoms, and another division would give other shares.", "zero_of_the_shifts": "The blank only adds HfO₂ to HfO₂, which should shift nothing, yet its vacuum step lies 0.26 ± 0.05 V from that of the stack with no layer, for an unknown cause. So the zero of these shifts is unsure by about that much, and those from the blank were mostly more negative than the measured ones. This layer's mean shift is negative from the blank and positive from the stack with no layer, so the calculation doesn't show which way it moves a threshold.", "threshold_shift_of_all_cells_V": {"mean": -0.093, "standard_error": 0.061, "cells": 127, "mean_from_the_stack_with_no_layer": 0.165}, "r2SCAN": {"vacuum_step_hafnia_less_silica_eV": -1.407, "slab_gap_eV": 4.427, "highest_filled_state_shares": {"O": 0.95, "Si": 0.01, "Hf": 0.01, "Lu": 0.01, "Zr": 0.02}, "lowest_empty_state_shares": {"O": 0.39, "Si": 0.01, "Hf": 0.4, "Lu": 0.0, "Zr": 0.2}, "threshold_shift_V": -0.219, "largest_force_left_eV_per_angstrom": 0.095, "dopants": {"Lu": {"effective_coordination_number": 4.49, "oxygen_bond_angstrom": 2.151, "share_of_its_oxygens_on_Si": 0.44, "share_of_its_oxygens_on_Hf": 0.33}, "Zr": {"effective_coordination_number": 5.08, "oxygen_bond_angstrom": 2.074, "share_of_its_oxygens_on_Si": 0.39, "share_of_its_oxygens_on_Hf": 0.54}}, "Si_O_Si_bridges": 42, "oxygens_on_one_Si": 12, "O_O_bonds": 0}, "structure_from_the_learned_potentials": {"cell_angstrom": [10.5, 10.5, 29.0], "elements": "O O O Si O Si Si Si O O O O O O Si O Si Si O O O O O O Si O Si O O Si Si Si O Si O O O Si Si O O O O O O O O Si O O O Si O Si O O O O O O Si O Si O Si O Si O Si O Si O O O O O O O Hf O O O O O O Hf Hf Hf O Hf O Hf O O Hf O O O O O O O O O O Hf O O Hf O O O O Hf O Hf Hf O O O O Hf O Hf O O Hf O O O Hf Hf O O Hf Hf Hf Hf O Hf Hf O O Hf Lu O O O O Zr Zr Zr O O O O O Zr Zr Zr O O O Lu O O O", "tags": "10100011111111100111100011000101010111110011101110101110000000100111000011211211212212221111122212121121122211221111222221211221111121222221222111111111111111111111111", "positions_angstrom": [[6.37, 9.013, 11.838], [4.009, 0.845, 5.75], [1.952, 1.034, 11.093], [4.506, 9.771, 5.865], [3.148, 3.468, 6.218], [2.521, 4.906, 6.814], [5.869, 6.099, 9.819], [9.373, 2.941, 9.224], [6.517, 1.232, 11.695], [5.708, 7.003, 15.693], [7.38, 5.73, 10.297], [0.363, 8.021, 12.285], [2.335, 6.533, 12.148], [6.758, 6.718, 13.168], [6.263, 2.478, 12.765], [4.399, 2.02, 8.11], [7.486, 9.611, 6.057], [4.049, 3.725, 8.894], [4.726, 2.757, 13.189], [4.289, 0.196, 11.941], [9.46, 0.084, 12.367], [7.993, 0.663, 5.915], [10.472, 0.589, 6.3], [8.596, 8.468, 5.642], [5.711, 10.39, 11.244], [8.736, 8.507, 13.354], [9.773, 7.464, 6.198], [3.448, 8.718, 5.154], [9.188, 4.302, 8.328], [2.705, 10.434, 12.016], [3.411, 1.947, 6.813], [5.117, 5.509, 15.43], [0.634, 7.739, 5.309], [1.709, 2.609, 10.805], [2.069, 1.305, 7.471], [2.611, 9.024, 11.206], [2.256, 7.479, 14.587], [9.525, 9.018, 12.006], [3.284, 6.898, 13.492], [8.32, 3.158, 10.394], [2.666, 6.396, 6.106], [0.243, 10.16, 8.696], [9.32, 8.746, 10.382], [3.002, 3.253, 10.018], [1.703, 3.337, 12.266], [9.349, 5.873, 6.126], [5.724, 10.042, 9.664], [1.649, 7.776, 11.283], [1.07, 7.604, 9.795], [8.902, 1.745, 8.194], [6.837, 3.893, 12.241], [9.834, 4.478, 6.839], [5.349, 4.57, 9.402], [7.974, 4.507, 11.252], [0.38, 2.774, 9.86], [1.863, 9.152, 6.994], [10.144, 7.732, 7.775], [6.03, 9.548, 5.284], [9.42, 3.087, 6.034], [0.948, 4.583, 6.988], [9.185, 1.55, 6.594], [3.348, 5.159, 8.171], [5.744, 7.593, 12.321], [7.209, 9.273, 7.62], [2.166, 7.961, 5.88], [7.196, 1.944, 14.058], [10.404, 8.59, 9.135], [5.101, 6.674, 11.132], [1.078, 0.036, 7.356], [4.611, 9.432, 7.463], [5.838, 8.989, 8.418], [5.655, 7.423, 8.806], [1.363, 0.485, 16.804], [9.289, 5.029, 11.989], [1.59, 4.378, 23.794], [8.583, 3.075, 17.052], [8.12, 8.046, 19.496], [4.028, 0.869, 23.843], [9.758, 0.88, 17.296], [8.154, 4.172, 19.805], [1.625, 2.632, 21.837], [6.755, 9.407, 14.534], [1.588, 0.878, 23.79], [6.841, 7.873, 23.794], [0.902, 0.897, 20.218], [5.466, 4.372, 22.32], [0.218, 4.375, 22.318], [8.134, 6.122, 23.418], [10.091, 10.454, 15.254], [6.888, 2.534, 19.698], [10.17, 9.736, 18.406], [1.685, 6.193, 19.705], [4.403, 7.995, 13.182], [4.031, 4.371, 23.844], [5.466, 0.871, 22.321], [9.279, 0.874, 23.846], [0.264, 2.573, 18.2], [1.627, 9.623, 21.836], [7.974, 0.752, 16.218], [9.282, 4.373, 23.844], [1.524, 4.798, 14.612], [0.322, 7.767, 20.012], [9.597, 2.626, 22.028], [3.217, 2.428, 18.422], [5.474, 6.232, 18.459], [8.132, 9.621, 23.419], [9.602, 9.626, 22.03], [4.349, 2.621, 22.03], [7.013, 9.748, 19.668], [2.882, 4.506, 19.776], [6.876, 6.124, 21.835], [9.6, 6.124, 22.025], [2.835, 7.879, 20.247], [6.864, 2.538, 16.132], [5.684, 7.972, 20.261], [9.528, 4.301, 18.371], [8.131, 2.623, 23.421], [4.351, 9.62, 22.028], [6.877, 9.618, 21.837], [6.841, 4.375, 23.791], [1.59, 7.872, 23.788], [3.275, 1.095, 16.912], [1.627, 6.12, 21.832], [9.564, 7.756, 17.879], [5.309, 1.069, 16.3], [4.351, 6.121, 22.028], [0.215, 0.877, 22.32], [5.773, 0.867, 20.23], [5.813, 9.288, 18.066], [5.643, 4.302, 20.193], [1.44, 9.529, 19.678], [1.639, 2.742, 19.688], [9.282, 7.871, 23.84], [8.091, 0.932, 19.041], [0.218, 7.872, 22.316], [5.469, 7.87, 22.321], [2.882, 6.12, 23.416], [2.881, 2.623, 23.419], [4.031, 7.87, 23.844], [7.077, 6.192, 19.646], [2.882, 9.62, 23.418], [6.874, 2.622, 21.838], [6.838, 0.872, 23.791], [4.216, 8.047, 18.838], [1.778, 6.156, 16.288], [2.864, 2.258, 15.378], [3.094, 9.826, 18.602], [3.941, 4.955, 16.446], [5.941, 3.058, 17.963], [5.586, 9.578, 16.074], [7.806, 7.278, 14.815], [2.943, 3.48, 13.889], [6.249, 4.363, 15.375], [2.073, 10.265, 13.485], [0.426, 5.816, 17.975], [3.568, 9.643, 15.96], [9.426, 6.195, 14.903], [1.478, 9.518, 15.314], [8.387, 0.073, 14.174], [4.422, 4.44, 18.468], [4.093, 5.533, 14.011], [8.27, 8.321, 16.529], [0.38, 4.381, 20.14], [0.136, 5.783, 13.294], [2.929, 6.628, 18.09], [8.386, 5.992, 18.077], [0.714, 8.053, 16.562]]}, "structure_after_r2SCAN": {"cell_angstrom": [10.5, 10.5, 29.0], "elements": "O O O Si O Si Si Si O O O O O O Si O Si Si O O O O O O Si O Si O O Si Si Si O Si O O O Si Si O O O O O O O O Si O O O Si O Si O O O O O O Si O Si O Si O Si O Si O Si O O O O O O O Hf O O O O O O Hf Hf Hf O Hf O Hf O O Hf O O O O O O O O O O Hf O O Hf O O O O Hf O Hf Hf O O O O Hf O Hf O O Hf O O O Hf Hf O O Hf Hf Hf Hf O Hf Hf O O Hf Lu O O O O Zr Zr Zr O O O O O Zr Zr Zr O O O Lu O O O", "tags": "10100011111111100111100011000101010111110011101110101110000000100111000011211211212212221111122212121121122211221111222221211221111121222221222111111111111111111111111", "positions_angstrom": [[6.319, 8.986, 11.75], [4.009, 0.845, 5.75], [1.935, 1.087, 11.079], [4.506, 9.771, 5.865], [3.148, 3.468, 6.218], [2.521, 4.906, 6.814], [5.84, 6.086, 9.79], [9.359, 2.942, 9.219], [6.478, 1.23, 11.655], [5.592, 7.072, 15.571], [7.36, 5.745, 10.25], [0.324, 8.065, 12.242], [2.283, 6.555, 12.07], [6.691, 6.722, 13.112], [6.172, 2.5, 12.68], [4.399, 2.02, 8.11], [7.486, 9.611, 6.057], [4.046, 3.714, 8.875], [4.639, 2.745, 13.122], [4.263, 0.187, 11.895], [9.422, 0.118, 12.29], [7.993, 0.663, 5.915], [10.472, 0.589, 6.3], [8.596, 8.468, 5.642], [5.681, 10.386, 11.2], [8.664, 8.539, 13.265], [9.773, 7.464, 6.198], [3.448, 8.718, 5.154], [9.188, 4.302, 8.328], [2.676, 10.465, 11.97], [3.411, 1.947, 6.813], [5.022, 5.561, 15.318], [0.634, 7.739, 5.309], [1.691, 2.656, 10.784], [2.069, 1.305, 7.471], [2.548, 9.07, 11.141], [2.157, 7.484, 14.498], [9.482, 9.052, 11.948], [3.213, 6.924, 13.417], [8.288, 3.15, 10.374], [2.666, 6.396, 6.106], [0.243, 10.16, 8.696], [9.272, 8.749, 10.335], [2.99, 3.275, 9.999], [1.649, 3.411, 12.229], [9.349, 5.873, 6.126], [5.714, 10.077, 9.621], [1.605, 7.815, 11.238], [1.03, 7.596, 9.766], [8.902, 1.745, 8.194], [6.706, 3.916, 12.126], [9.834, 4.478, 6.839], [5.354, 4.555, 9.363], [7.902, 4.503, 11.2], [0.366, 2.808, 9.842], [1.863, 9.152, 6.994], [10.144, 7.732, 7.775], [6.03, 9.548, 5.284], [9.42, 3.087, 6.034], [0.948, 4.583, 6.988], [9.185, 1.55, 6.594], [3.348, 5.159, 8.171], [5.674, 7.59, 12.259], [7.209, 9.273, 7.62], [2.166, 7.961, 5.88], [7.108, 2.02, 13.971], [10.379, 8.6, 9.119], [5.04, 6.638, 11.093], [1.078, 0.036, 7.356], [4.611, 9.432, 7.463], [5.838, 8.989, 8.418], [5.655, 7.423, 8.806], [1.284, 0.538, 16.702], [9.187, 5.019, 11.986], [1.316, 4.45, 23.63], [8.351, 3.182, 16.944], [7.881, 8.14, 19.351], [3.754, 0.94, 23.68], [9.688, 0.958, 17.117], [7.883, 4.247, 19.66], [1.351, 2.703, 21.674], [6.675, 9.491, 14.388], [1.314, 0.949, 23.627], [6.567, 7.944, 23.631], [0.659, 0.969, 20.049], [5.192, 4.444, 22.157], [-0.056, 4.446, 22.155], [7.86, 6.193, 23.255], [10.019, 10.502, 15.139], [6.624, 2.595, 19.54], [9.963, 9.827, 18.249], [1.447, 6.249, 19.555], [4.337, 8.023, 13.12], [3.757, 4.442, 23.681], [5.192, 0.942, 22.158], [9.005, 0.945, 23.683], [0.081, 2.675, 18.024], [1.353, 9.694, 21.673], [7.932, 0.852, 16.07], [9.008, 4.444, 23.68], [1.441, 4.78, 14.562], [0.075, 7.842, 19.843], [9.324, 2.697, 21.865], [3.008, 2.492, 18.307], [5.274, 6.288, 18.294], [7.858, 9.692, 23.256], [9.328, 9.698, 21.867], [4.075, 2.692, 21.867], [6.765, 9.836, 19.518], [2.625, 4.566, 19.646], [6.602, 6.195, 21.671], [9.326, 6.195, 21.861], [2.584, 7.942, 20.064], [6.689, 2.549, 16.017], [5.421, 8.028, 20.103], [9.28, 4.375, 18.256], [7.857, 2.694, 23.258], [4.077, 9.691, 21.865], [6.603, 9.689, 21.674], [6.567, 4.446, 23.627], [1.316, 7.943, 23.624], [3.238, 1.075, 16.884], [1.353, 6.191, 21.668], [9.375, 7.826, 17.786], [5.229, 0.982, 16.174], [4.077, 6.192, 21.864], [-0.059, 0.948, 22.157], [5.49, 0.939, 20.066], [5.612, 9.312, 17.92], [5.365, 4.365, 20.034], [1.216, 9.612, 19.519], [1.413, 2.81, 19.533], [9.008, 7.942, 23.677], [7.826, 1.012, 18.938], [-0.056, 7.944, 22.152], [5.195, 7.942, 22.158], [2.608, 6.192, 23.253], [2.607, 2.694, 23.256], [3.757, 7.942, 23.681], [6.84, 6.28, 19.492], [2.608, 9.691, 23.255], [6.6, 2.693, 21.674], [6.564, 0.943, 23.627], [3.986, 8.1, 18.674], [1.557, 6.198, 16.178], [2.841, 2.246, 15.336], [2.925, 9.939, 18.532], [3.818, 4.997, 16.286], [5.676, 3.091, 17.798], [5.454, 9.447, 15.905], [7.793, 7.298, 14.698], [2.891, 3.494, 13.876], [6.152, 4.421, 15.265], [2.05, 10.295, 13.437], [0.193, 5.89, 17.853], [3.43, 9.575, 15.938], [9.457, 6.271, 14.813], [1.377, 9.55, 15.237], [8.296, 0.154, 14.064], [4.168, 4.502, 18.33], [4.024, 5.558, 13.889], [8.1, 8.38, 16.392], [0.121, 4.443, 19.995], [0.135, 5.746, 13.176], [2.747, 6.603, 17.957], [8.175, 6.084, 17.953], [0.583, 8.131, 16.51]]}, "run_times": ["melt and quench of 2 cells with the learned potential PET-MAD, 64 runs (167 atoms): 2,313 to 8,141 s each on 4 vCPUs (AMD EPYC, Intel Xeon).", "r²SCAN relaxation, 128 runs (167 atoms): 123 to 738 s each on 16 vCPUs (AMD EPYC, Intel Xeon).", "HSE06 single point, 4 runs (167 atoms): 659 to 696 s each on 16 vCPUs (AMD EPYC)."]}